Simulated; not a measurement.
{"property": "core-level binding energies and their shifts (XPS)", "surface": "hydroxylated β-Ga₂O₃(010), with 5.8 terminal OH and 5.8 bridging OH per nm²", "species": "What this step leaves on the surface.", "step": "First ligand exchange, on hydroxylated β-Ga₂O₃(010), with 5.8 terminal OH and 5.8 bridging OH per nm²: SiMe₃(NMe₂) binds at O–H and loses NMe₂ as HNMe₂", "equation": "O–H* + SiMe₃(NMe₂) → O–SiMe₃* + HNMe₂", "notation": "A star marks what is bound to the surface. Me is methyl and NMe₂ is dimethylamido.", "molecules": ["SiMe₃(NMe₂), (dimethylamino)trimethylsilane (DMATMS)", "HNMe₂, dimethylamine"], "structure_from": "r²SCAN+rVV10 in our DFT code relaxed it, after a search with a learned potential. In that functional the step's energy is -0.98 eV, where a negative one is downhill. That doesn't show that the step occurs, and the product may have lower forms.", "series": ["Core levels after a step on several surfaces: SiMe₃(NMe₂) binds at X–H and loses NMe₂ as HNMe₂, changing the surface", "Core levels after a step on hydroxylated β-Ga₂O₃(010), with 5.8 terminal OH and 5.8 bridging OH per nm²: a precursor of Si binds at O–H and loses NMe₂ as HNMe₂, changing the rest of the precursor"], "slab": "The slab was cut from the bulk crystal, with 6 planes, of which the lowest 2 are held. Water was split on it, at places that were sought with the learned potential PET-MAD and ranked in r²SCAN+rVV10. Its back has the same ending, which is held too. Here its cell has 88 O, 48 Ga, 40 H, Si and 3 C in all, on 1.37 nm², which makes 0.73 of the added species per nm². The clean face is metastable, as a rearranged form of a slab of 168 atoms lies about 0.9 eV lower in r²SCAN+rVV10.", "definition": "A binding energy is the energy that takes one electron out of that atom's core shell, with the other electrons relaxed and the nuclei held, as in the main line of an X-ray photoelectron spectrum (XPS). It counts from the clean face's vacuum level, with the substrate's own lines held where they are on the clean face, as spectra are aligned in practice. A measured spectrum counts from the sample's Fermi level, and so lies several eV lower, so it's the distances between the lines here, the substrate's included, that compare with one. A shift is this line less the other, so that a positive one is a higher binding energy. Its initial-state part is the change in the depth of the shell's Kohn–Sham level without a hole, and its final-state part is the rest, which is negative where the hole is better screened. Satellites, multiplets and vibrations are left out.", "method": "Plane-wave PAW DFT in VASP 6.6.1, in r²SCAN, HSE06 and PBEsol, all on that one structure, with a cutoff of 450 eV, real-space projectors, Gaussian smearing of 0.05 eV, the Γ point, and the Coulomb kernel cut off across the vacuum. The PAW files are O, Ga_d, H, Si_GW and C. Each energy is the difference of two self-consistent total energies, with and without the hole (ΔSCF). The hole is spherical and has no spin, and the rest of the core is frozen. The runs have no spin. The electron leaves the slab. Our own classical correction turns the thin slab, with a hole in every cell, into a thick solid with one hole. It treats the hole as a charge in a layered dielectric (after Komsa and Pasquarello, Phys. Rev. Lett. 110, 095505, 2013), whose permittivity is the slab's own answer to a field in r²SCAN. With a hole the bands' fillings are held, with few or no empty bands, so VASP's warnings of too few bands and of their order are expected. The energy is minimised until a step gains under 3 meV, or for at most 16 steps (twice, if those still gain over 30), in PBEsol from the ground state's orbitals, and then in each other functional from the last one's. That aims at the state which grows out of the ground state, though where the hole pulls an empty level down, electrons can drift into it. Charges are Bader's, from critic2, and count the hole's own. They're only a rough guide to a shift, since a hole makes its atom's basin swell, and the border between two atoms of one element moves easily. So a species' gain of Bader electrons overstates what the hole draws from the slab, most of all where its atom is bonded to the surface. A bond here is a distance within about 0.4 Å of the sum of two covalent radii. For H that is 0.3 Å, so a line's fragment may be named without an H that bridges to the surface.", "scale": "The calculation gives only differences, so each functional is made to match one measured line of each element, which no shift depends on: Si 2p3/2 at 107.1 eV in SiH4 gas (our estimate from the 107.3 eV that Ozaki et al., 2016 give for Si 2p, which we take for the doublet's centre); C 1s at 290.84 eV in CH4 gas (as given by Wang and Chong, 2025); O 1s at 539.9 eV in H2O gas (as given by Ozaki et al., 2016); Ga 2p3/2 at 1116.4 eV from the Fermi level in gallium (as given by the X-Ray Data Booklet), with HSE06 made to match r²SCAN on GaMe3 gas instead. ", "known_errors": "Our lab check was on OH, water and small molecules on oxides, half of them on TiO₂. r²SCAN missed 14 measured shifts between two lines of one element in one sample by 0.30 eV on average, or 11% of their mean size (HSE06 by 0.31 eV and PBEsol by 0.29 eV), and by 1.1 at most, and had the right sign in 14 of the 14 of 0.2 eV or more. It missed 4 distances between lines of unlike elements by 0.34 eV on average, or 0.16% (HSE06 by 0.26 eV and PBEsol by 0.53 eV), and by 0.5 at most. That met our own marks. It had no case like this one, with such a species on this sort of substrate, so these values' errors may be larger. The scale of Ga is set in a metallic crystal, and carries over to other materials less well. On such scales r²SCAN's binding energies of gases were off from measurements by -0.1 to +0.1 eV for Sn, -1.2 to -0.3 eV for Ti, -1.1 to -0.3 eV for Cr, +0.3 to +0.4 eV for Fe and +0.2 to +0.9 eV for Co (at most 0.3%), and no other element was tested. A distance between such a line and another element's has that error too, and shifts between like compounds should be surer. On the molecules by which we chose the PAW files, r²SCAN's shifts differed on average from those of all-electron PySCF, whose whole core relaxes, by 0.18 eV for Si (7%; 6 molecules; 0.11 eV in the final-state part alone), 0.05 eV for C (1%; 10 molecules; 0.03 eV in the final-state part alone), 0.03 eV for O (2%; 8 molecules; 0.05 eV in the final-state part alone) and 0.04 eV for Ga (2%; 4 molecules; 0.29 eV in the final-state part alone). In tests on a few insulators and semiconductors, a line moved by 0.03 eV on average and 0.16 at most with the holes twice as far apart, at the same coverage (21 holes, in PBEsol); by 0.03 eV on average and 0.10 at most with a thicker slab (9 holes, in PBEsol); by 0.01 eV on average and 0.08 at most with a finer k-mesh (15 holes, in PBEsol); by 0.03 eV on average and 0.13 at most with a cutoff of 600 eV and exact projectors (9 holes, in r²SCAN). Between our thin slabs of one compound, the distance of the substrate's own lines from each other varies by up to about 0.4 eV (0.7 in SrTiO₃). No shift of a surface species from a free molecule was checked against measurements, and such a one also has the error of the face's vacuum level. The lines are for this coverage, and include the field of the species in the other cells. In three PBEsol tests outside metals, a quarter of the coverage moved a line by 0.14 to 0.37 eV, or 14 to 27% of the species' change to the vacuum level. A line also depends on its structure: bonds 0.02 Å shorter moved one molecule's Hf 4f by 0.22 eV.", "substrate": {"about": "Its own lines are of a hole on one atom near the clean slab's middle, which is only 6 Å under its outermost atoms, moved by their initial-state shifts to the mean of that element's atoms there.", "binding_energy_eV": {"Ga 2p3/2": {"r²SCAN": 1122.49, "HSE06": 1122.66, "PBEsol": 1122.23}, "O 1s": {"r²SCAN": 535.74, "HSE06": 535.76, "PBEsol": 535.77}}, "standard_deviation_of_those_atoms'_levels_in_r²SCAN_eV": {"Ga": 0.1, "O": 0.19}, "electronic_permittivity_in_the_slab's_middle_in_r²SCAN": 3.7, "change_of_the_vacuum_level_from_the_clean_face's_in_r²SCAN_eV": 0.04}, "lines": [{"line": "Si 2p3/2", "atom": "Si1", "which_is": "Si in C3H9Si, bonded to 3 C, and to O of the surface", "atoms_like_it_with_itself": 1, "bond_lengths_ang": {"C": [1.86, 1.87, 1.87], "surface O": [1.66]}, "height_over_the_clean_face's_outermost_heavy_atom_ang": 1.1, "binding_energy_eV": {"r²SCAN": 105.43, "HSE06": 105.48, "PBEsol": 105.37}, "shifts": [{"from": "free SiMe3(NMe2)'s Si bonded to N and 3 C", "eV": {"r²SCAN": -0.42, "HSE06": -0.4, "PBEsol": -0.49}, "initial-state_part_in_r²SCAN_eV": 0.38, "final-state_part_in_r²SCAN_eV": -0.8}], "in_r²SCAN": {"bader_charge_without_and_with_the_hole_e": [2.9, 2.21], "species'_gain_of_bader_electrons_with_the_hole": 0.23, "correction_for_the_hole's_images_already_included_eV": 2.76}}, {"line": "C 1s", "atom": "C2", "which_is": "C in C3H9Si, bonded to 3 H and Si", "atoms_like_it_with_itself": 3, "bond_lengths_ang": {"H": [1.09, 1.09, 1.09], "Si": [1.87]}, "height_over_the_clean_face's_outermost_heavy_atom_ang": 1.8, "binding_energy_eV": {"r²SCAN": 288.86, "HSE06": 288.91, "PBEsol": 288.86}, "shifts": [{"from": "free SiMe3(NMe2)'s C bonded to 3 H and Si", "eV": {"r²SCAN": -0.82, "HSE06": -0.79, "PBEsol": -0.88}, "initial-state_part_in_r²SCAN_eV": 0.05, "final-state_part_in_r²SCAN_eV": -0.87}], "in_r²SCAN": {"bader_charge_without_and_with_the_hole_e": [-0.73, -1.42], "species'_gain_of_bader_electrons_with_the_hole": 0.09, "range_of_the_like_atoms'_initial-state_shifts_from_this_one_eV": [-0.08, 0.08], "correction_for_the_hole's_images_already_included_eV": 2.84}}, {"line": "O 1s", "atom": "O3", "which_is": "surface O bonded to Ga, and to Si of the species", "atoms_like_it_with_itself": 1, "bond_lengths_ang": {"Ga": [1.88], "species Si": [1.66]}, "hydrogen_bonds": ["accepted from O, 2.01 Å from the H", "accepted from O, 1.84 Å from the H"], "height_over_the_clean_face's_outermost_heavy_atom_ang": -0.5, "binding_energy_eV": {"r²SCAN": 535.71, "HSE06": 535.68, "PBEsol": 535.77}, "shifts": [{"from": "the substrate's own line", "eV": {"r²SCAN": -0.03, "HSE06": -0.08, "PBEsol": 0.0}, "initial-state_part_in_r²SCAN_eV": -0.42, "final-state_part_in_r²SCAN_eV": 0.39}], "in_r²SCAN": {"bader_charge_without_and_with_the_hole_e": [-1.5, -0.88], "correction_for_the_hole's_images_already_included_eV": 2.58}}], "agreement_of_the_functionals": {"shifts_whose_sign_they_agree_on": 2, "shifts_whose_sign_they_disagree_on": 0, "other_shifts_within_0.1_eV_of_zero_in_one_or_more": 1, "their_mean_span": "0.08 eV, or 20% of the shifts' mean size"}, "clean_face's_top_atoms'_binding_energies_in_r²SCAN_eV": ["O bonded to H and Ga, 0.2 Å deep: 536.30", "O bonded to H and Ga, 0.6 Å deep: 536.90", "O bonded to H and 2 Ga, 1.7 Å deep: 536.92", "O bonded to 3 Ga, 1.9 Å deep: 535.66", "O bonded to 4 Ga, 3.3 Å deep: 535.92"], "structure": {"about": "In Å, with z along the outward normal. The atoms with lines are numbered, and the rest of the species and the slab's nearest atoms follow.", "cell_ang": [[11.595, 0.0, 0.0], [-2.913, 11.854, 0.0], [0.0, 0.0, 25.0]], "atoms": ["Si1 0.00 0.00 0.00", "C2 1.24 -1.20 0.71", "O3 0.36 0.20 -1.61", "H 2.26 -0.86 0.52", "H 1.12 -1.30 1.79", "H 1.12 -2.19 0.27", "C 0.10 1.62 0.91", "H -0.04 1.46 1.98", "H -0.66 2.33 0.57", "H 1.07 2.11 0.77", "C -1.74 -0.66 0.13", "H -2.46 0.02 -0.35", "H -2.05 -0.75 1.18", "H -1.85 -1.65 -0.33", "H 1.36 1.62 -2.22", "Ga -0.85 0.15 -3.04", "H 1.71 -1.10 -2.33", "H 2.63 -3.72 -0.83", "O 0.35 -3.88 -1.30", "H -3.24 -3.79 -0.83", "H -0.68 2.55 -2.20", "O -1.27 -1.69 -2.96", "O -2.40 -4.16 -1.13", "O 0.39 3.69 -1.55", "O 1.83 2.09 -2.94", "O -1.20 2.05 -2.89", "H -0.53 -4.03 -0.91", "H -4.07 -1.12 -2.32", "O 1.76 -1.88 -2.91", "H 0.03 4.48 -1.13", "O 0.23 0.16 -4.56", "H -4.41 1.62 -2.22", "O -5.32 0.20 -1.69", "H -5.62 0.17 -0.78", "Ga 0.15 -2.83 -2.76", "Ga 1.82 1.04 -4.47", "O 3.43 -4.17 -1.12", "O -4.03 -1.88 -2.92"]}, "run_times": ["the ground state of a slab in VASP, in PBEsol and then r²SCAN and then HSE06, with its answer to a field (180 atoms): 3,855 s on 16 vCPUs (AMD EPYC).", "a core hole of a slab in VASP, in PBEsol and then r²SCAN and then HSE06, 3 runs (180 atoms): 1,816 to 3,742 s each on 16 vCPUs (AMD EPYC, Intel Xeon)."]}